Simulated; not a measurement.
{"formula": "YHf2N3", "space_group": "Immm", "property": "orbital make-up of the electronic states", "method": {"name": "r²SCAN, with Löwdin's projections of the states", "program": "our DFT code", "known_error": "In our tests on 61 crystals, our DFT code and VASP agreed within 0.05 eV on a centre and 1 point on a share nine times in ten, but another choice of orbitals often changes a share by 10 to 60% of itself, and typically moves a centre by 0.1 eV, or by 0.3 for an early metal's d and 0.7 for a metal's p."}, "notes": ["Our DFT code projects the states on free atoms' orbitals, made orthogonal by Löwdin's method, and our own script averages over energy, so counts and shares are approximate.", "A shell's centre is the mean energy of the middle 80% of its filled states, over all its element's atoms, and its marks are the means around their 10% and 90% points. Its count includes its share of the bonds, so a formally empty shell has one too.", "What a shell has below the lowest energy that is counted, as in the 2s bands of N, O and F, is left out, so its count can be short.", "Energies are from the Fermi level, and states are counted down to −12 eV. A shell may have gaps between its marks, so its centre is a mean and needn't be a level. Weight in a distant band can pull a mark far out, and the centre too.", "Densities of states are of both spins, and are converged to about 5%, except beside narrow peaks and in dips. Those at the Fermi level are averaged over about 0.1 eV, so beside a steep edge they take in its tail.", "The rest of the states lies in shells that aren't named, such as most elements' outer s, or in no orbital, as between the atoms. Most metals' empty p shells aren't projected on, so their neighbours' counts and shares take in part of that weight.", "The d shell of Y is wide enough to take in part of the neighbours' states, so its weight in the filled states and at the Fermi level can be too high.", "These states are calculated without spin–orbit coupling, which would split Hf 5d."], "caution": "The crystal's structure or ground state is in some doubt; see the notes after the results.", "structure": {"cell": {"a": 3.26, "b": 4.648, "c": 9.838}, "sites": [["Y", "2a", 0, 0, 0], ["Hf", "4i", 0, 0, 0.3346], ["N", "2d", 0.5, 0, 0.5], ["N", "4j", 0.5, 0, 0.1782]], "relaxed_in": "r²SCAN", "starting_structure": "a calculated one from the Alexandria database"}, "values": {"filled_shells": {"Y 4d": {"electrons_per_atom": 1.7, "centre_eV": -4.36, "lower_mark_eV": -7.0, "upper_mark_eV": -0.7}, "Hf 5d": {"electrons_per_atom": 2.3, "centre_eV": -4.55, "lower_mark_eV": -6.8, "upper_mark_eV": -0.6}, "N 2p": {"electrons_per_atom": 4.1, "centre_eV": -5.18, "lower_mark_eV": -6.8, "upper_mark_eV": -3.7}}, "states_at_the_fermi_level_per_eV_per_atom": 0.24, "mean_states_per_eV_per_atom_in_ranges_from_the_fermi_level": {"−1.5 to 0 eV": 0.17, "−0.3 to 0 eV": 0.23, "0 to 0.3 eV": 0.27, "0 to 1.5 eV": 0.34}, "shares_at_the_fermi_level_percent": {"Hf 5d": 59, "Y 4d": 20, "N 2p": 18, "the rest": 4}, "states_at_the_fermi_level_per_eV_per_atom_of_its_element": {"Y 4d": 0.29, "Hf 5d": 0.43, "N 2p": 0.086}}, "ground_state": {"method": "r²SCAN", "program": "our DFT code", "energy_above_hull_meV_per_atom": 51, "magnetic_order": "none"}, "notes_on_the_results": {"notes": ["Within 1.5 eV of the Fermi level the density of states, per eV and atom and averaged over about 0.1 eV, is highest (0.40) at +1.05 eV. Within 1.5 eV of the Fermi level it is lowest (0.11) at the lower end of that range.", "The remaining notes are on the crystal's structure and ground state.", "Another structure of this formula, one from OQMD in space group P-3m1, lies 35 meV per atom below the crystal."]}, "run_times": {"this_property": ["Our DFT code, r²SCAN single point with density of states (6 atoms, 11×11×11 k-mesh, 21×21×21 k-mesh for the density of states): 28 s on 16 vCPUs (AMD EPYC)."]}}